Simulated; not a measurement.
{"formula": "Ti10CrSb5", "space_group": "I422", "property": "Bader charges", "method": {"name": "r²SCAN, with Bader's analysis of the density", "program": "our DFT code", "known_error": "In our tests on over 100 crystals, our DFT code's and VASP's mean charges of an element differed by 0.01 e in the median, and by about 0.3 e at most, in perchlorates, where our DFT code's match a calculation with all the electrons."}, "notes": ["Sites are numbered by element in the order of the structure's list, and are given only where an element's atoms differ by 0.05 e or more.", "A Bader charge is not an oxidation state: in a salt it's usually smaller, and in an alloy it also counts how the atoms share the space.", "Our own script averages the atoms' charges, and gives any maximum of the density on a bond between two like atoms of a non-metal or metalloid to those atoms.", "Electrons between the atoms, as in an electride, count as an atom's unless the density has a maximum there.", "The values leave out spin–orbit coupling.", "The remaining notes are on the crystal's structure and ground state.", "r²SCAN puts the magnetic metals Cr, Fe and Co too low in energy beside many of their compounds, so one that has been made can seem unstable, most of all where that element is among its competing phases.", "r²SCAN can give a metal moments that are too large, or that the real one lacks, and can choose the wrong order."], "values": {"mean_charges_e": {"Ti": 0.95, "Cr": -0.93, "Sb": -1.72}, "charges_of_unlike_sites_e": {"Ti1": 0.84, "Ti2": 0.98}, "mean_basin_volumes_Å3": {"Ti": 12.9, "Cr": 18.6, "Sb": 28.6}}, "structure": {"cell": {"a": 10.49, "c": 5.283}, "sites": [["Ti", "4c", 0, 0.5, 0], ["Ti", "16k", 0.0758, 0.2198, 0.7633], ["Cr", "2a", 0, 0, 0], ["Sb", "2b", 0, 0, 0.5], ["Sb", "8j", 0.337, 0.837, 0.25]], "relaxed_in": "r²SCAN", "starting_structure": "a calculated one from the Materials Project"}, "ground_state": {"method": "r²SCAN", "program": "our DFT code", "energy_above_hull_meV_per_atom": 18, "magnetic_order": "antiferromagnetic"}, "run_times": {"this_property": ["Our DFT code, r²SCAN single point with Bader charges (32 atoms, 160 k-points, spin-polarised): 2.8 min on 16 vCPUs (AMD EPYC)."]}}